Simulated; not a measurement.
{"formula": "K2Li2ThSe4", "space_group": "C2/m", "property": "relaxed structure and formation energy", "method": {"name": "r²SCAN+rVV10", "program": "our DFT code"}, "notes": ["A learned potential took the relaxation's first steps, and DFT finished it. No distortion of lower symmetry was looked for, except any that an order of spins or orbitals brings, so the crystal may be unstable against one.", "The values with spin–orbit coupling rest on a further run, with no atom moved. All the others leave it out. In our tests on ThN and ThTe, the coupling raised the formation energy by 0.01 eV per atom in our DFT code, but by 0.06 and 0.03 in VASP.", "The hull is built from a list of measured and predicted phases of these elements, in the same method. Most of those were relaxed by a learned potential and then loosely by DFT, which in a few left the potential's cell as it was.", "In our tests the cohesive energies of Th to Cm missed by up to 1 eV per atom.", "A label such as Se1 counts that element's sites, in the structure's order.", "The formation energy is relative to bcc K, bcc Li, fcc Th and trigonal Se.", "Our list of phases has no other structure of this formula, so none was compared.", "Thorium has no stable isotope, so this crystal is radioactive.", "The gap in r²SCAN+rVV10 is typically 20 to 30% too narrow, by our tests."], "structure": {"cell": {"a": 15.486, "b": 4.279, "c": 7.764, "beta": 110.66}, "sites": [["K", "4i", 0.1387, 0, 0.5633], ["Li", "4i", 0.316, 0, 0.01], ["Th", "2a", 0, 0, 0], ["Se", "4i", 0.1994, 0, 0.1786], ["Se", "4i", 0.4822, 0, 0.2421]], "relaxed_in": "r²SCAN+rVV10", "before_relaxation": {"source": "a calculated one from the Alexandria database", "space_group": "C2/m", "cell": {"a": 15.66, "b": 4.327, "c": 7.882, "beta": 110.44}, "sites": [["K", "4i", 0.1399, 0, 0.565], ["Li", "4i", 0.3172, 0, 0.0109], ["Th", "2a", 0, 0, 0], ["Se", "4i", 0.198, 0, 0.1748], ["Se", "4i", 0.4829, 0, 0.2385]]}}, "values": {"formation_energy_eV_per_atom": -1.695, "energy_above_hull_meV_per_atom": 12, "cohesive_energy_eV_per_atom": 4.17, "band_gap_eV": 2.59, "gap_is_direct": true, "least_direct_gap_eV": 2.59, "density_g_per_cm3": 4.41, "volume_Å3_per_atom": 26.75, "magnetic_order": "none", "formation_energy_with_spin_orbit_eV_per_atom": -1.695, "band_gap_with_spin_orbit_eV": 2.52, "least_direct_gap_with_spin_orbit_eV": 2.54, "dimensions_of_bonding": 3, "is_polar": false, "nearest_neighbours_Å": {"Li–Se": 2.56, "Th–Se": 2.9, "K–Se": 3.37}, "neighbours": {"K": "7 Se (2 at 3.37, 1 at 3.43 and 4 at 3.52 Å)", "Li": "4 Se (2 at 2.56, 1 at 2.57 and 1 at 2.58 Å) [LiSe₄ tetrahedron, angles 106 to 114°]", "Th": "6 Se (2 at 2.90 and 4 at 2.92 Å) [ThSe₆ octahedron, angles 86 to 94°]", "Se1": "3 Li (2 at 2.56 and 1 at 2.58 Å), 1 Th at 2.90 Å and 3 K (2 at 3.37 and 1 at 3.43 Å)", "Se2": "1 Li at 2.57 Å, 2 Th at 2.92 Å and 4 K at 3.52 Å"}, "shortest_distances_of_other_pairs_Å": {"Li–Li": 2.93, "K–Li": 3.58, "Li–Th": 3.59}, "lowest_mixture_of_other_formulas": [{"formula": "K2ThSe3", "space_group": "C2/m", "share_of_atoms": 0.667, "formation_energy_eV_per_atom": -1.852, "structure_is_from": "Alexandria"}, {"formula": "Li2Se", "space_group": "Fm-3m", "share_of_atoms": 0.333, "formation_energy_eV_per_atom": -1.42, "structure_is_from": "the Materials Project"}], "energy_above_that_mixture_meV_per_atom": 12}, "notes_on_the_results": {"notes": ["Through its 4 Se, Li shares edges with 2 Li and 2 Th, and corners with 2 Li (Li–Se–Li 114°) and 1 Th. Through its 6 Se, Th shares edges with 4 Li and 2 Th, and corners with 2 Li. That count leaves out K.", "No moments survive from a start with parallel spins.", "The band gap is direct, at the zone-boundary point k = (1, 0, 0). Here k is in the reciprocal axes of the conventional cell."], "on_the_method": {"known_error": "On compounds with a large volume per atom in our tests, it missed measured formation enthalpies by 0.06 eV per atom and volumes by 1.7% on average. Its competing phases and elements may have used any of our builds. Put on one zero, their energies agreed within 0.13 meV per atom in nine of ten, but about one magnetic run in fifty ended in another state."}}, "run_times": {"relaxation_and_ground_state": ["The learned potential PET-MAD, first guess at the structure, which DFT may not use (9 atoms): 15 s on 4 vCPUs (AMD EPYC).", "Our DFT code, r²SCAN+rVV10 single point, 3 runs (9 atoms): from 8 s (24 k-points) to 22 s (160 k-points) on 4 vCPUs (Intel Xeon), summing to 50 s.", "Our DFT code, r²SCAN+rVV10 relaxation (9 atoms, 48 k-points, 5 steps): 9 s on 16 vCPUs (Intel Xeon).", "Our DFT code, r²SCAN+rVV10 single point with band energies (9 atoms, 48 k-points, bands at 88 k-points): 5 s on 16 vCPUs (AMD EPYC).", "Our DFT code, r²SCAN+rVV10 single point with band energies, 2 runs (9 atoms, 48 k-points): 11 s (bands at 18 k-points) and 15 s (bands at 26 k-points) on 4 vCPUs (Intel Xeon).", "Our DFT code, r²SCAN+rVV10+SOC single point with band energies (9 atoms, 24 k-points, bands at 11 k-points): 11 s on 16 vCPUs (Intel Xeon).", "Together these used 13 vCPU-minutes."]}}